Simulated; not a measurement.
{"formula": "Ba3CaRhO6", "space_group": "R-3c", "property": "vacancy", "of": {"defect": "O vacancy", "charge": 0}, "method": {"name": "r²SCAN supercell, relaxed in a fixed cell", "program": "dft", "known_error": "In 25 pure metals the vacancy's energy was 0.3 eV from the measured one on average and up to 1.1 eV off, and O's in twelve oxides 0.8 eV and up to 1.9; no alloy or metallic compound was checked, and of magnetic compounds only two oxides, whose O vacancies were 0.3 and 0.9 eV too high."}, "notes": ["It is in a ferromagnetic supercell of 66 atoms that repeats every 10.2 Å.", "In the compound the chemical potential of O is at most its element's, and wherever it is lower, the vacancy costs less by as much.", "Only the neutral defect was calculated, though in a crystal with a gap a charged one may cost less.", "The remaining notes are on the crystal's structure and ground state.", "r²SCAN can choose the wrong magnetic order, or give one to a crystal that really has none."], "caution": "The crystal's structure or ground state is in some doubt; see the notes after the results.", "structure": {"cell": {"a": 10.241, "c": 11.7}, "sites": [["Ba", "18e", 0.3634, 0, 0.25], ["Ca", "6a", 0, 0, 0.25], ["Rh", "6b", 0, 0, 0], ["O", "36f", 0.0186, 0.168, 0.3943]], "relaxed_in": "r²SCAN", "starting_structure": "a guess, made by putting other elements into another crystal's structure, and relaxing or resizing it with learned potentials"}, "values": {"formation_energy_with_its_atom_put_in_its_element_eV": 3.52, "the_same_with_no_atom_moved_eV": 4.15, "element_as": "O₂ molecules", "change_of_net_moment_muB": -2.0}, "ground_state": {"method": "r²SCAN", "program": "dft", "energy_above_hull_meV_per_atom": 0, "magnetic_order": "ferromagnetic", "kind_of_order_is_decided_in_this_method": false}, "notes_on_the_results": {"notes": ["A magnetic order or a slight distortion makes its O atoms unlike, and this is the cheapest that was calculated.", "Relaxing moves the nearest atoms: 1 Rh by 0.06 Å outwards; 1 Ca by 0.20 Å outwards.", "The crystal's gap in r²SCAN is 0.15 eV, and the vacancy leaves 1.0 electrons in it, about 0.1 eV above the valence band.", "A learned potential (PET-OMat) gave DFT its first guesses, and found no other low minimum by pushing the atoms around this vacancy. Also relaxed: another O, 0.01 eV higher (its largest move is O's 0.23 Å and its highest filled level lies about 0.1 eV above the valence band); a third O, 0.04 eV higher (its largest move is Ba's 0.22 Å and its highest filled level lies about 0.1 eV above the valence band).", "The remaining notes are on the crystal's structure and ground state.", "The magnetic order is undecided, since the lowest states are too close to rank with confidence.", "A distortion to a lower symmetry strains the crystal by up to 0.7% and shifts atoms by up to 0.04 Å, which is averaged out in the structure that is given.", "Without a U, the gap in r²SCAN of a compound with moments on an open d shell can be several times too narrow.", "The ground state leaves out spin–orbit coupling, which is strong on Rh, and can change or remove the moments, and with them the order and any gap."]}, "run_times": {"this_property": ["The learned potential PET-OMat, relaxations of a supercell with a vacancy (65 atoms, 3 defect positions): 42 s on 16 vCPUs (AMD EPYC).", "r²SCAN relaxation in a fixed cell, 4 runs (16 k-points, spin-polarised): from 2.5 min (66 atoms, 5 steps) to 4.1 min (65 atoms, 8 steps) on 16 vCPUs (AMD EPYC), summing to 14 min.", "r²SCAN single point, 14 runs (spin-polarised): from 13 s (22 atoms, 48 k-points) to 7.9 min (65 atoms, 48 k-points) on 16 vCPUs, summing to 40 min.", "Together these used 15 vCPU-hours.", "Its runs, timed or not, include those on the perfect crystal, but not any shared ones behind its element's energy."]}}